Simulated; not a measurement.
{"formula": "Zr2N2S", "space_group": "P-3m1", "property": "Seebeck coefficient against doping and temperature", "of": {"carriers": "holes"}, "method": {"name": "Boltzmann equation at a constant relaxation time, on HSE06's bands with spin–orbit coupling, as our own script fitted them to its levels and r²SCAN's", "program": "The DFT code and BoltzTraP2 26.3.1", "known_error": "In our tests on 16 doped crystals with gaps under 1 eV in r²SCAN, it missed 66 measured coefficients by 20 μV/K in the median, and nine in ten by under 70."}, "notes": ["BoltzTraP2 interpolated the bands from 163 k-points that symmetry leaves distinct, and misses further points near the edges by about 1 meV.", "Each mass is that of one parabolic band with as many holes and the same conductivity or Seebeck coefficient.", "The values without an axis are for grains of all orientations side by side.", "While one sign of carrier conducts, the coefficient depends on how the relaxation time changes with energy, and not on its length. The second set of values has scattering in proportion to the density of states, which in doped crystals missed measurements by more, nearly always falling short, and sometimes had the wrong sign.", "Doping only moves the Fermi level in the static crystal's bands, which is crude at 10²¹ per cm³. Phonon drag and polarons are left out, and whether the crystal can be so doped or so heated isn't calculated.", "The remaining notes are on the crystal's structure and ground state.", "A real form can lie above another if it is made at high pressure or temperature. DFT can also misrank two forms, as r²SCAN puts rutile above anatase, and hcp Co above bcc."], "caution": "Some of these results are doubtful; see the notes after them.", "values": {"net_doping_per_cm3": [1e+18, 1e+19, 1e+20, 1e+21], "seebeck_coefficient_microvolt_per_K": {"300 K": [393, 204, 69, null], "600 K": [491, 297, 130, 50], "900 K": [556, 360, 182, 76]}, "seebeck_coefficient_with_scattering_by_density_of_states_microvolt_per_K": {"300 K": [336, 153, 33, null], "600 K": [427, 234, 72, 3], "900 K": [482, 287, 110, 8]}, "seebeck_coefficient_by_axis_microvolt_per_K": {"a": {"300 K": [392, 203, 68, null], "600 K": [491, 296, 132, 60], "900 K": [559, 363, 187, 90]}, "c": {"300 K": [394, 206, 69, null], "600 K": [492, 297, 129, 34], "900 K": [552, 356, 175, 50]}}, "conductivity_over_relaxation_time_1e18_per_ohm_m_s": {"300 K": [0.059, 0.58, 5.1, null], "600 K": [0.054, 0.53, 4.8, 34], "900 K": [0.049, 0.49, 4.5, 33]}, "conductivity_over_relaxation_time_by_axis_1e18_per_ohm_m_s": {"a": {"300 K": [0.051, 0.5, 4.3, null], "600 K": [0.046, 0.46, 4.1, 32], "900 K": [0.042, 0.42, 3.9, 32]}, "c": {"300 K": [0.075, 0.74, 6.6, null], "600 K": [0.069, 0.68, 6.2, 37], "900 K": [0.063, 0.62, 5.7, 35]}}, "undoped_seebeck_coefficient_microvolt_per_K": {"900 K": -154}, "undoped_seebeck_coefficient_with_scattering_by_density_of_states_microvolt_per_K": {"900 K": 53}, "undoped_seebeck_coefficient_by_axis_microvolt_per_K": {"a": {"900 K": -326}, "c": {"900 K": 278}}, "undoped_conductivity_over_relaxation_time_1e18_per_ohm_m_s": {"900 K": 0.00073}, "undoped_conductivity_over_relaxation_time_by_axis_1e18_per_ohm_m_s": {"a": {"900 K": 0.00079}, "c": {"900 K": 0.00063}}, "undoped_carriers_of_each_sign_per_cm3": {"900 K": 6500000000000000.0}, "fermi_level_below_the_valence_band_top_eV": {"300 K": [-0.05, 0.02, 0.15, null], "600 K": [-0.16, -0.04, 0.13, 0.5], "900 K": [-0.3, -0.12, 0.1, 0.48]}, "conductivity_mass_in_electron_masses": {"300 K": [0.47, 0.48, 0.55, null], "600 K": [0.52, 0.53, 0.58, 0.83], "900 K": [0.58, 0.58, 0.62, 0.86]}, "seebeck_mass_in_electron_masses": {"300 K": [0.46, 0.46, 0.51, null], "600 K": [0.49, 0.5, 0.54, 0.85], "900 K": [0.54, 0.55, 0.59, 0.87]}, "highest_power_factor_over_relaxation_time_1e10_W_per_m_K2_s": {"300 K": 2.8, "600 K": 8.8, "900 K": 19}, "doping_at_that_power_factor_per_cm3": {"300 K": 3e+19, "600 K": 7e+20, "900 K": 1e+21}, "seebeck_coefficient_at_that_power_factor_microvolt_per_K": {"300 K": 130, "600 K": 59, "900 K": 76}, "with_a_coefficient_of_at_least_100_microvolt_per_K": {"highest_power_factor_over_relaxation_time_1e10_W_per_m_K2_s": {"600 K": 8.4, "900 K": 18}, "doping_at_that_power_factor_per_cm3": {"600 K": 2e+20, "900 K": 5e+20}, "seebeck_coefficient_at_that_power_factor_microvolt_per_K": {"600 K": 100, "900 K": 100}}, "gap_of_these_bands_eV": 1.42}, "structure": {"cell": {"a": 3.618, "c": 6.439}, "sites": [["Zr", "2d", "1/3", "2/3", 0.296], ["N", "2d", "1/3", "2/3", 0.6342], ["S", "1a", 0, 0, 0]], "relaxed_in": "r²SCAN", "starting_structure": "a measured one from the Crystallography Open Database"}, "ground_state": {"method": "r²SCAN", "program": "dft", "energy_above_hull_meV_per_atom": 11, "magnetic_order": "none"}, "notes_on_the_results": {"notes": ["The bands are r²SCAN's, corrected by a fit to HSE06's own levels at 69 k-points. Near the edges the fit misses a point that is left out of it by about 1 meV, on average.", "The bands have a gap of 1.42 eV, against a gap of 0.90 eV in r²SCAN with spin–orbit coupling.", "Within 0.3 eV of their top, the valence bands have maxima at Γ (one valley).", "The undoped values hang on the gap, and the coefficient above all on the assumption that electrons and holes have the same relaxation time. At 900 K the two sets disagree even in its sign, so the bands alone don't settle it. At 900 K they hold only for a perfect crystal, since a real one's defects can outnumber so few carriers. At 300 and 600 K the gap is too wide for the sums to give them.", "A null Seebeck coefficient at one doping is where the Fermi level would lie over 0.5 eV beyond the gap, which wasn't calculated.", "The highest power factor is sought among the dopings of 10¹⁷ to 10²¹ per cm³ that give the coefficient the carriers' own sign, and leave the Fermi level within 0.5 eV of the gap. At 900 K it is still rising at one of those limits. At 600 and 900 K its coefficient is under 100 μV/K in size, so the carriers' own conduction of heat would leave a poor thermoelectric.", "The remaining notes are on the crystal's structure and ground state.", "The crystal lies 11 meV per atom above another structure of this formula, a measured one (COD 4124514) in space group P6_3/mmc.", "At its size, the gap in r²SCAN is typically 20 to 40% too narrow, by our tests, and can be under half the real one."]}, "run_times": {"this_property": ["r²SCAN+SOC single point with band energies, 4 runs (5 atoms, 196 k-points): from 9 s (bands at 5 k-points) to 16 s (bands at 72 k-points) on 4 vCPUs (AMD EPYC), summing to 47 s.", "r²SCAN+SOC single point with band energies (5 atoms, 196 k-points, bands at 102 k-points): 7 s on 16 vCPUs (AMD EPYC).", "Gaussian-process model of a hybrid's correction to the bands, 3 runs: 1 to 2 s each on 4 vCPUs (AMD EPYC), summing to 4 s.", "HSE06+SOC single point with band energies, 2 runs (5 atoms, 144 k-points, light settings): 35 s (bands at 20 k-points) and 39 s (bands at 25 k-points) on 16 vCPUs (AMD EPYC).", "BoltzTraP2, band interpolation and Boltzmann transport (5 atoms, 5 bands, 163 irreducible k-points): 7 s on 4 vCPUs (AMD EPYC).", "BoltzTraP2, band interpolation and search for valleys (5 atoms, 5 bands, 163 irreducible k-points): 4 s on 4 vCPUs (AMD EPYC).", "Together these used 26 vCPU-minutes."]}}